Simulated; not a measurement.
{"formula": "CsMgH3", "space_group": "R-3m", "property": "point defect", "of": {"defect": "Zn on Mg's site", "site": ["Mg", "3b", 0, 0, 0.5]}, "method": {"name": "r²SCAN supercell at one k-point, searched from several starting structures in PBEsol, corrected for its size, and set against HSE06's band edges", "program": "VASP 6.6.1, with our DFT code for the band edges and the permittivity, and pydefect 0.10.1 for the correction"}, "notes": ["An electron that might trap itself beside it wasn't sought. This Zn has no valence electron left to give once the defect's charge is 0, so at +2 the further holes are on the host's atoms. Only the nearest neighbours are listed, so longer bonds may be left out. HSE06 often makes so wide a gap too narrow, by a few tenths of an eV or, in the widest, by over 2 eV, so levels may lie further from one edge or both than is given, and one just inside the true gap may be missed. The edges' error also passes into the formation energies of charged states, and of those with a shallow or localised carrier.", "The remaining notes are on the crystal's structure and ground state.", "The measured crystal that matches it was made under high pressure, and may be only metastable at normal pressure.", "The gap in r²SCAN is typically 20 to 30% too narrow, by our tests."], "caution": "Some of these results are doubtful; see the notes after them.", "structure": {"cell": {"a": 6.232, "c": 22.249}, "sites": [["Cs", "3a", 0, 0, 0], ["Cs", "6c", 0, 0, 0.2132], ["Mg", "3b", 0, 0, 0.5], ["Mg", "6c", 0, 0, 0.3791], ["H", "9e", 0.5, 0, 0], ["H", "18h", 0.1362, 0.8638, 0.5591]], "relaxed_in": "r²SCAN", "starting_structure": "a measured one, of the deuterated compound, from the Crystallography Open Database"}, "values": {"host_band_gap_eV": 3.67, "stable_charges": [2, 0], "transition_levels": [{"charges": "+2/0", "above_valence_band_eV": 1.76, "below_conduction_band_eV": 1.91}], "formation_energy_with_fermi_level_at_valence_band_top_eV": {"+2": -2.22, "0": 1.3, "-1": 5.71}, "formation_energy_with_fermi_level_in_mid_gap_eV": 1.3, "growth_for_these_energies": {"chemical_potentials_from_elements_at_0_K_eV": {"Zn": -0.25, "Mg": 0.0}, "in_equilibrium_with": ["elemental Mg", "solid Cs₄Mg₃H₁₀ from the Materials Project", "solid MgZn₂ from the Materials Project"]}}, "ground_state": {"method": "r²SCAN", "program": "our DFT code", "energy_above_hull_meV_per_atom": 0, "magnetic_order": "none"}, "notes_on_the_results": {"notes": ["Charges from +2 to −2 were calculated, in a supercell of 60 atoms whose images lie 10.3 Å apart. There, at one mean-value k-point, away from Γ, VASP relaxed 19 defect structures with PBEsol, and then, with r²SCAN, the best at each charge that the defect held. A relaxation stops, often at its first step in the second functional, once it is predicted to gain under 4 meV more in the first or 8 meV in the second, and that gain is counted. One that runs out of steps may have up to 50 meV left. The size correction (after Kumagai and Oba) uses a static permittivity of 7.9. Of two sites it is on the one that is lowest at a charge of 0, by 0.30 eV in PBEsol. Its other charges were started only there, and on another site its levels may differ.", "Aligned by the mean electrostatic potential, HSE06's valence-band top lies 0.41 eV below r²SCAN's, and its conduction-band bottom 0.02 eV above r²SCAN's, whose gap is 3.25 eV with the supercell's settings. Unless it is said below, a deep level stays put while those edges move, so its depth changes by that edge's shift.", "The level (+2/0) takes more than one electron at once (negative U), and there the charge +1 lies 0.58 eV higher with its hole self-trapped (and its self-interaction taken out).", "At a charge of 0, it has 6 H at 1.85 to 1.87 Å, where Mg had 6 H at 1.97 Å. At a charge of +2, it has 4 H at 1.58 to 1.67 Å, where Mg had 6 H at 1.97 Å (of which 2 H are now 2.88 to 3.39 Å away), and lies 0.3 Å off the site, and one H atom has moved 3.3 Å off its site, and two H have formed a bond of 0.74 Å.", "By these energies the crystal can't form from H₂ at 1000 K and 1 bar (−0.71 eV for H), so the growth that needs the least of that gas is taken, whether or not it is the best.", "These further numbers aren't settled. The distortion that traps the hole costs 0.85 eV, so that its light would peak at 1.64 eV.", "With the Fermi level at the valence-band top, the formation energy is 0.12 eV at a charge of +1 and 9.78 eV at −2. By these runs those charges are never stable, and in a larger cell the defect may not keep −2.", "With the Fermi level less than 1.11 eV above the valence-band top its energy is below zero, so it would form until it had pushed the Fermi level back.", "Another form of this crystal is 3 meV per atom lower, so this one may be unstable to a distortion that this supercell can't hold."], "on_the_method": {"known_error": "This sort of defect wasn't checked systematically, but donors' levels deeper than 0.1 eV were 0.4 eV from measured ones on average, and anion vacancies' 0.6 eV; formation energies were 0.5 eV off for Schottky and Frenkel pairs, nearly all in halides, and a like calculation of neutral oxygen vacancies was 0.8 eV off."}}, "run_times": {"this_property": ["Our DFT code, r²SCAN single point (15 atoms, 49 k-points): 6 s on 4 vCPUs (Intel Xeon).", "Our DFT code, HSE06 single point with band energies (15 atoms, 25 k-points, bands at 2 k-points): 21 s on 16 vCPUs (AMD EPYC).", "Our DFT code, r²SCAN single point with band energies (15 atoms, 108 k-points, bands at 4 k-points): 10 s on 4 vCPUs (Intel Xeon).", "Our DFT code, r²SCAN DFPT Γ-point phonons, permittivity and Born charges with their ground state (15 atoms, 49 k-points, further k-points of its own for the field's response): 17 s on 16 vCPUs (AMD EPYC).", "pydefect, finite-size charge corrections, 29 runs: 2 to 5 s each on 4 vCPUs (Intel Xeon), summing to 79 s.", "Its runs, timed or not, include those on the perfect crystal, and any on an element, but not those behind its hull of competing phases."]}}